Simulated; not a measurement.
{"formula": "Sr2FeRh2", "space_group": "C2/c", "property": "band gap", "method": {"name": "HSE06, without phonons or spin–orbit coupling", "program": "dft", "known_error": "In our tests HSE06 closed several narrow gaps, of up to 0.3 eV, and an optical one of 0.75 eV. A zero can also be false where the real crystal has a lower symmetry."}, "notes": ["The remaining notes are on the crystal's structure and ground state.", "r²SCAN puts the magnetic metals Cr, Fe and Co too low in energy beside many of their compounds, so one that has been made can seem unstable, most of all where that element is among its competing phases.", "r²SCAN can give a metal moments that are too large, or that the real one lacks, and can choose the wrong order."], "caution": "The crystal's structure or ground state is in some doubt; see the notes after the results.", "values": {"band_gap_eV": 0.0}, "structure": {"cell": {"a": 10.143, "b": 6.059, "c": 7.604, "beta": 101.57}, "sites": [["Sr", "8f", 0.1498, 0.1254, 0.1451], ["Fe", "4e", 0, 0.5737, 0.25], ["Rh", "8f", 0.1272, 0.3627, 0.5053]], "relaxed_in": "r²SCAN", "starting_structure": "a calculated one from the Alexandria database"}, "ground_state": {"method": "r²SCAN", "program": "dft", "energy_above_hull_meV_per_atom": 57, "band_gap_eV": 0.0, "magnetic_order": "antiferromagnetic"}, "notes_on_the_results": {"notes": ["The remaining notes are on the crystal's structure and ground state.", "In its magnetic order, a distortion strains the crystal by up to 0.5% and shifts atoms by up to 0.03 Å, which is averaged out in the structure that is given."]}, "run_times": {"this_property": ["HSE06 single point with band energies (20 atoms, 40 k-points, bands at 9 k-points, spin-polarised): 1.9 min on 32 vCPUs (AMD EPYC).", "HSE06 single point (20 atoms, 40 k-points, spin-polarised): 90 s on 32 vCPUs (AMD EPYC).", "Together these used 1.8 vCPU-hours."]}}